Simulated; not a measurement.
{"formula": "Ba2AgAl4Ge3", "space_group": "P-4m2", "property": "optical response and colour of a metal", "method": {"name": "r²SCAN", "program": "dft", "known_error": "In our tests on 21 metals, its reflectance near 633 nm missed the measured one by 4 percentage points in the median, but by 19 to 28 in copper, TiN and AuAl₂, and in an earlier test by 38 in VN."}, "notes": ["The spectrum is that of independent particles, without local fields or spin–orbit coupling. The free electrons' damping isn't calculated, but taken as 0.1 eV. The transitions between bands are smeared by 0.1 eV, and their lifetimes, which would smooth peaks and dips, are left out.", "A reflectance is a flat surface's at normal incidence, and the colour is that of its mirror reflection in daylight. They and ε are means over polarisations. The film is free-standing and has that mean ε, and the sunlight is AM1.5G. The sphere is far smaller than the wavelength, and a value for a range is a mean over photon energy. The dip is the lowest clear local minimum from 390 to 750 nm, and its place is only rough.", "The lowest plasmon is taken as the first energy at which ε₁ rises through zero with an ε₂ under 2, or under 5 if that zero is sharp. The strongest peak of energy loss can lie far higher. Over 8 eV ε₁ often grazes zero, so the plasmon can be many eV wide, and another zero could have counted. Its energy hasn't been tested against measurement."], "values": {"unscreened_plasma_energy_of_free_electrons_eV": 3.5, "least_unscreened_plasma_energy_over_polarisations_eV": 1.5, "polarisation_of_plasmon_and_onset": "across c", "lowest_plasmon_eV": 12.39, "interband_onset_eV": null, "reflectance_percent": {"450 nm": 54, "550 nm": 56, "633 nm": 51, "650 nm": 51}, "permittivity_at_633_nm": {"ε1": 3.2, "ε2": 19}, "dip_in_reflectance": {"wavelength_nm": 630, "reflectance_percent": 51}, "interband_ε2": {"0.5 eV": 71, "0.75 eV": 31, "1 eV": 28, "1.25 eV": 26, "1.5 eV": 27, "2 eV": 20, "3 eV": 17, "5 eV": 6.3}, "colour_CIELAB": {"L*": 79, "a*": -2, "b*": 0, "C*": 2}, "sunlight_absorbed_by_an_opaque_piece_percent": 41, "daylight_through_a_10_nm_film_percent": 21, "width_of_hyperbolic_range_eV": 0.0, "absorption_of_a_small_sphere_in_water_um2_per_um3": {"400 to 700 nm": 13, "700 to 1350 nm": 5.2}, "mean_interband_ε2_from_800_to_2500_nm": 32}, "structure": {"cell": {"a": 4.65, "c": 10.602}, "sites": [["Ba", "2g", 0, 0.5, 0.2464], ["Ag", "1a", 0, 0, 0], ["Al", "1c", 0.5, 0.5, 0.5], ["Al", "1d", 0, 0, 0.5], ["Al", "2g", 0, 0.5, 0.8785], ["Ge", "1b", 0.5, 0.5, 0], ["Ge", "2g", 0, 0.5, 0.6233]], "relaxed_in": "r²SCAN", "starting_structure": "a calculated one from the Alexandria database"}, "ground_state": {"method": "r²SCAN", "program": "dft", "energy_above_hull_meV_per_atom": 108, "magnetic_order": "none"}, "notes_on_the_results": {"notes": ["The free electrons' plasma energy is 3.50 eV (4.1 across c and 1.5 along c). The plasmon is given for light polarised across c, where the crystal conducts best. That polarisation's ε₁ first rises through zero at 1.91 eV, but with an ε₂ of 19 that is too damped to count as a plasmon. The lowest zero that is sharp, or has little loss, is the plasmon at 12.39 eV.", "For light polarised across c, the ε₂ of the transitions between bands is already over 1 at 0.3 eV, the lowest energy that is looked at, so no onset is given. A clear window, in which it stays under 1 just above the plasmon, is looked for only where the plasmon lies under 5 eV.", "At 633 nm, depending on the polarisation, it reflects 53% across c and 49% along c, a contrast of 4 points.", "The absorption of a small sphere of it in water has no strong, clear peak between 0.5 and 5 eV, but rises to 81 μm² per μm³ by 5 eV. The sphere's plasmon needs ε₁ near −3.5 and a small ε₂.", "From 0.3 eV, the lowest energy that is looked at, to 1.90 eV, ε₁ is negative for one polarisation and positive for another, and that is the widest of several such stretches. But to count as hyperbolic it has to be larger in size than ε₂ in both, and no such range is 0.05 eV wide. Within that stretch it comes nearest at 0.80 eV, where ε is −34 + 35i across c and 24 + 25i along c."]}, "run_times": {"this_property": ["r²SCAN single point with independent-particle optics (10 atoms, 256 k-points, 128-point k-mesh for the optics, 124 bands, k·p interpolation between the k-points): 77 s on 4 vCPUs (AMD EPYC)."]}}